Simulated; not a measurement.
{"formula": "FeZnGe", "space_group": "Pmmm", "property": "magnetocrystalline anisotropy and orbital moments", "method": {"name": "r²SCAN with spin–orbit coupling, in the projected form, by second variation, summed by tetrahedra", "program": "dft", "known_error": "On 20 ferromagnetic metals in our tests, given their measured structures and orders, it had the measured easy direction for 16 and the anisotropy constant within a factor of two for 10, but another order can reverse its sign. r²SCAN has no unique form for spins that can tilt. On 60 random magnets with small cells, in the DFT code but with smearing, older PAW data and coarser k-meshes, the spin–orbit part in its multicollinear form, which we trust less, differed from the projected form's by a median of 21%, and had the other sign for 6. In the projected form, second variation came within 10% of self-consistent runs for 56 of the 58 of those that had both."}, "notes": ["The anisotropy is for 0 K, and includes the dipolar energy. We haven't tested the orbital moments against measurements.", "The remaining notes are on the crystal's structure and ground state.", "r²SCAN puts the magnetic metals Cr, Fe and Co too low in energy beside many of their compounds, so one that has been made can seem unstable, most of all where that element is among its competing phases.", "r²SCAN can give a metal moments that are too large, or that the real one lacks, and can choose the wrong order."], "values": {"anisotropy_constant_MJ_per_m3": 0.2, "anisotropy_energy_meV_per_magnetic_atom": 0.059, "easy_axis": "c", "hard_axis": "b", "direction_is_clear_of_the_k_point_error": true, "orbital_moments_μB": {"spins along c": {"Fe": 0.052}, "spins along a": {"Fe": 0.053}}}, "structure": {"cell": {"a": 2.701, "b": 3.964, "c": 4.342}, "sites": [["Fe", "1a", 0, 0, 0], ["Zn", "1d", 0.5, 0, 0.5], ["Ge", "1f", 0.5, 0.5, 0]], "relaxed_in": "r²SCAN", "starting_structure": "a calculated one from the Alexandria database"}, "ground_state": {"method": "r²SCAN", "program": "dft", "energy_above_hull_meV_per_atom": 102, "magnetic_order": "antiferromagnetic"}, "notes_on_the_results": {"notes": ["In the calculated order, spins are opposed in all of the Fe–Fe pairs at 2.70 Å. The real crystal's pattern can be another.", "Spin–orbit coupling is added to the collinear state by second variation. In r²SCAN the spin moments within atomic spheres are Fe ±2.33 μB.", "The easiest direction is c. Spins along a cost 0.059 meV per magnetic atom more, and along b, the hardest, 0.319. The barrier between the first two is K = 0.203 MJ/m³, to within about 0.017 from the k-points and how they are summed.", "In meV per magnetic atom, the energy along a less that along c is made of +0.0241 from spin–orbit coupling in second variation with smearing, +0.0071 from removing the smearing and +0.0278 from the dipolar fields between the atoms (without a sample's shape). Half the change in each element's spin–orbit energy is Fe −0.0371, Zn +0.0137, Ge +0.0538. That splits what two elements cause together equally between them, and would add up to the first part if second order were exact.", "Orbital moments are means over a site's atoms, projected on orthogonalised (Löwdin) atomic orbitals, in second variation, and positive where parallel to the atom's spin.", "The dipolar part is summed over the spin density of the run without spin–orbit coupling. It leaves out each atom's field on itself, taking an atom to be all the points that lie nearest to it. With touching spheres as the atoms, it would be +0.0242 meV per magnetic atom, in place of +0.0278.", "In its projected form, r²SCAN sees the spin density only along the direction that is being tested, so a tilt of the spins away from that direction has no exchange field.", "The finest k-mesh has 4,096 points. The directions' energies are summed on it by tetrahedra, which have no smearing but converge more slowly with the k-mesh. The density, the spin and orbital moments and the elements' shares have a Gaussian smearing of 0.1 eV. The PAW data and the cutoff, of 561 eV, are the defaults of the DFT code."]}, "run_times": {"this_property": ["r²SCAN single point (6 atoms, 8×8×8 k-mesh, spin-polarised): 9 s on 4 vCPUs (Intel Xeon).", "NumPy and SciPy, dipolar sum over the spin density: 2 s on 4 vCPUs (Intel Xeon).", "r²SCAN single point with force-theorem magnetic anisotropy, continued from the converged state (6 atoms, 8×8×8 k-mesh, 16×16×16 k-mesh for the non-self-consistent bands, spin-polarised): 1.7 min on 4 vCPUs (Intel Xeon).", "Together these used 7.5 vCPU-minutes."]}}